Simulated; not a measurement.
{"formula": "C6H8N2O2S2", "space_group": "P2_1/c", "property": "effective masses", "method": {"name": "r²SCAN+rVV10 without spin–orbit coupling or phonons, as the bare bands' conductivity masses, averaged over each edge's carriers at 300 K", "program": "The DFT code and BoltzTraP2 26.3.1", "known_error": "We have no test on crystals of molecules or on bands as narrow as its electrons', whose masses depend strongly on the functional, and whose real carriers often hop as small polarons."}, "notes": ["A carrier's mass is the harmonic mean over directions.", "The distance to the next band is the least at one k-point, among the states within 0.1 eV of the edge.", "Values are capped at 50 mₑ. A heavier mass is only rough, and the interpolation's noise can make it far too light.", "Coordinates of k are in the reciprocal axes of the conventional cell.", "The remaining notes are on the crystal's structure and ground state.", "In a crystal of molecules, the gap in r²SCAN+rVV10 was typically 35 to 45% narrower than by G₀W₀ in our tests."], "structure": {"cell": {"a": 7.966, "b": 8.399, "c": 11.935, "beta": 97.84}, "sites": [["C", "4e", 0.0759, 0.176, 0.4757], ["C", "4e", 0.1546, 0.1627, 0.9748], ["C", "4e", 0.2086, 0.0783, 0.0697], ["C", "4e", 0.3145, 0.6376, 0.4877], ["C", "4e", 0.3396, 0.6788, 0.2916], ["C", "4e", 0.3617, 0.6533, 0.8383], ["H", "4e", 0.0462, 0.6706, 0.0782], ["H", "4e", 0.0571, 0.147, 0.5622], ["H", "4e", 0.1576, 0.0846, 0.4464], ["H", "4e", 0.1873, 0.1315, 0.1495], ["H", "4e", 0.2532, 0.6776, 0.2126], ["H", "4e", 0.2452, 0.5847, 0.8205], ["H", "4e", 0.4614, 0.627, 0.2788], ["H", "4e", 0.4649, 0.5937, 0.8046], ["O", "4e", 0.0337, 0.0741, 0.7674], ["O", "4e", 0.3178, 0.1861, 0.7981], ["N", "4e", 0.2675, 0.5865, 0.3787], ["N", "4e", 0.2877, 0.5665, 0.5796], ["S", "4e", 0.1889, 0.095, 0.8438], ["S", "4e", 0.4176, 0.6787, 0.9902]], "relaxed_in": "r²SCAN+rVV10", "starting_structure": "a measured one from the Crystallography Open Database"}, "values": {"electron_mass_mₑ": 5.4, "electron_masses_by_direction_mₑ": {"along a": 3.6, "along b": 3.6, "normal to the ab plane": "over 50"}, "electron_density_of_states_mass_mₑ": 14, "effective_density_of_conduction_states_at_300_K_per_cm3": 1.3e+21, "conduction_bottom_at": "Γ", "distance_to_the_next_conduction_band_eV": 0.0, "hole_mass_mₑ": 2.7, "hole_masses_by_direction_mₑ": {"along b": 1.0, "along a": 6.3, "normal to the ab plane": "over 50"}, "hole_density_of_states_mass_mₑ": 6.5, "effective_density_of_valence_states_at_300_K_per_cm3": 4.1e+20, "valence_top_at": "zone-boundary point k = (0, 0.5, 0.5)", "distance_to_the_next_valence_band_eV": 0.0}, "ground_state": {"method": "r²SCAN+rVV10", "program": "dft", "energy_above_hull_meV_per_atom": 275, "magnetic_order": "none"}, "notes_on_the_results": {"notes": ["Electrons, whose edge lies at Γ: 3.59 mₑ along a, 3.65 along b and over 1200 normal to the ab plane, with a harmonic mean of 5.42. Their density-of-states mass, with all bands and valleys, is 14.3 mₑ. Two bands meet at the edge, to within 5 meV.", "Holes, whose edge lies at the zone-boundary point k = (0, 0.5, 0.5): 1.04 mₑ along b, 6.33 along a and 340 normal to the ab plane, with a harmonic mean of 2.67. Their density-of-states mass, with all bands and valleys, is 6.47 mₑ. Two bands meet at the edge, to within 5 meV.", "The remaining notes are on the crystal's structure and ground state.", "Its volume ends 7% smaller than in the measured structure from which it began. The calculation leaves out thermal and zero-point expansion."]}, "run_times": {"this_property": ["r²SCAN+rVV10 single point with band energies, 6 runs (80 atoms, 12 k-points): from 13 s (bands at 2 k-points) to 2.1 min (bands at 320 k-points) on 16 vCPUs (Intel Xeon), summing to 6.3 min.", "BoltzTraP2, band interpolation and Boltzmann transport (80 atoms, 8 bands, 425 irreducible k-points): 3 s on 4 vCPUs (Intel Xeon).", "Together these used 1.7 vCPU-hours."]}}